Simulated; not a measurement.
{"formula": "K4LaY3Te8", "space_group": "R-3m", "property": "relaxed structure and formation energy", "method": {"name": "r²SCAN+rVV10", "program": "dft"}, "notes": ["A learned potential took the relaxation's first steps, and DFT finished it. No distortion of lower symmetry was looked for, except any that an order of spins or orbitals brings, so the crystal may be unstable against one.", "The values with spin–orbit coupling rest on a further run, with no atom moved. All the others leave it out.", "The hull is built from a list of measured and predicted phases of these elements, in the same method. Most of those were relaxed by a learned potential and then loosely by DFT, which in a few left the potential's cell as it was.", "In our tests the cohesive energies of 22 transition metals missed by 0.4 eV per atom on average, and a compound carries its elements' errors in proportion.", "A label such as K1 counts that element's sites, in the structure's order.", "The formation energy is relative to bcc K, double hcp La, hcp Y (ferromagnetic in r²SCAN+rVV10, unlike the real metal; the moments lower that metal by about 40 meV per Y atom) and trigonal Te.", "Our list of phases has no other structure of this formula, so none was compared.", "The gap in r²SCAN+rVV10 is typically 20 to 30% too narrow, by our tests.", "With spin–orbit coupling a gap in r²SCAN+rVV10 is usually too narrow, so it needn't be nearer the real one than the gap without."], "caution": "Some of these results are doubtful; see the notes after them.", "values": {"formation_energy_eV_per_atom": -1.68, "energy_above_hull_meV_per_atom": 6, "cohesive_energy_eV_per_atom": 4.24, "band_gap_eV": 1.66, "density_g_per_cm3": 4.58, "volume_Å3_per_atom": 35.83, "magnetic_order": "none", "formation_energy_with_spin_orbit_eV_per_atom": -1.673, "band_gap_with_spin_orbit_eV": 1.39, "dimensions_of_bonding": 3, "is_polar": false, "nearest_neighbours_Å": {"Y–Te": 3.11, "La–Te": 3.2, "K–Te": 3.43}, "neighbours": {"K1": "6 Te at 3.43 Å [KTe₆ octahedron, angles 80 to 100°]", "K2": "6 Te at 3.51 Å [KTe₆ octahedron, angles 80 to 100°]", "La": "6 Te at 3.20 Å [LaTe₆ octahedron, angles 87 to 93°]", "Y": "6 Te (4 at 3.11 and 2 at 3.12 Å) [YTe₆ octahedron, angles 87 to 93°]", "Te1": "3 Y at 3.12 Å and 3 K at 3.51 Å", "Te2": "2 Y at 3.11 Å, 1 La at 3.20 Å and 3 K (1 at 3.43 and 2 at 3.51 Å)"}, "lowest_mixture_of_other_formulas": [{"formula": "KYTe2", "space_group": "R-3m", "share_of_atoms": 0.75, "formation_energy_eV_per_atom": -1.666, "structure_is_from": "the Materials Project"}, {"formula": "KLaTe2", "space_group": "R-3m", "share_of_atoms": 0.25, "formation_energy_eV_per_atom": -1.745, "structure_is_from": "the Materials Project"}], "energy_above_that_mixture_meV_per_atom": 6}, "structure": {"cell": {"a": 9.041, "c": 24.298}, "sites": [["K", "3a", 0, 0, 0], ["K", "9e", 0.5, 0, 0], ["La", "3b", 0, 0, 0.5], ["Y", "9d", 0.5, 0, 0.5], ["Te", "6c", 0, 0, 0.2369], ["Te", "18h", 0.1617, 0.8383, 0.095]], "relaxed_in": "r²SCAN+rVV10", "before_relaxation": {"source": "a calculated one from the Alexandria database", "space_group": "R-3m", "cell": {"a": 9.108, "c": 24.733}, "sites": [["K", "3a", 0, 0, 0], ["K", "9e", 0.5, 0, 0], ["La", "3b", 0, 0, 0.5], ["Y", "9d", 0.5, 0, 0.5], ["Te", "6c", 0, 0, 0.2358], ["Te", "18h", 0.1618, 0.8382, 0.0962]]}}, "notes_on_the_results": {"notes": ["Through its 6 Te, La shares edges with 6 Y. Through its 6 Te, Y shares edges with 2 La and 4 Y. That count leaves out K.", "No moments survive from a start with parallel spins.", "Whether the band gap is direct is left open, since the calculated cell is nearly 4 copies of a smaller one, whose bands it folds together."], "on_the_method": {"known_error": "On compounds with a large volume per atom in our tests, it missed measured formation enthalpies by 0.06 eV per atom and volumes by 1.7% on average. Its competing phases and elements may have used any of our builds. Put on one zero, their energies agreed within 0.13 meV per atom in nine of ten, but about one magnetic run in fifty ended in another state."}}, "run_times": {"relaxation_and_ground_state": ["The learned potential PET-MAD, first guess at the structure, which DFT may not use (16 atoms): 8 s on 4 vCPUs (AMD EPYC).", "r²SCAN+rVV10 single point, 2 runs (16 atoms, 16 k-points): 15 s and 20 s (spin-polarised) on 4 vCPUs (Intel Xeon).", "r²SCAN+rVV10 relaxation, 2 runs (16 atoms): 12 s (4×4×4 k-mesh, 2 steps) and 13 s (16 k-points, 5 steps) on 16 vCPUs (Intel Xeon).", "r²SCAN+rVV10 single point with band energies (16 atoms, 16 k-points, bands at 28 k-points): 6 s on 16 vCPUs (AMD EPYC).", "r²SCAN+rVV10 single point with band energies (16 atoms, 16 k-points, bands at 3 k-points): 17 s on 4 vCPUs (Intel Xeon).", "r²SCAN+rVV10+SOC single point with band energies, 2 runs (16 atoms, 16 k-points): 10 s (bands at 7 k-points) and 11 s (with a search for the band edges over many further k-points) on 16 vCPUs.", "Together these used 18 vCPU-minutes."]}}